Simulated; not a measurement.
{"formula": "PtTiO4", "space_group": "I4_1md", "property": "phonon spectrum", "method": {"name": "harmonic phonons by finite displacements in r²SCAN", "program": "The DFT code for the forces and phonopy 4.13 for the dynamical matrices, with our own scripts for the force constants, their interpolation and the sums", "known_error": "In our tests of r²SCAN on insulators without moments, the highest optical frequency at Γ, without any longitudinal shift, was typically 1.3% from the measured one (91 crystals) and the entropy at 298 K 1.2% (62), with nine in ten within about 6 and 4%, but one soft polar mode was 30% too low. Those tests had phonopy's usual interpolation, and not this one, which hasn't been tested against measurement. It's least sure for the softest sound waves, which it can make too stiff or too soft, and so for the displacements, above all in layers, chains or molecules."}, "notes": ["The force constants are from frozen waves at 4 distinct wavevectors, on a superlattice that is at least 11 Å across.", "The LO–TO splitting is from Born charges and ε∞ found by perturbation theory with r²SCAN.", "The optical frequencies at Γ are without the shift of the longitudinal modes.", "The sums over the modes are given whether or not the crystal survives to each temperature, and leave out anharmonicity and thermal expansion.", "An instability between the calculated wavevectors could be missed, as could a weak one to a uniform strain.", "The Debye temperature is that of a Debye spectrum with the same mean frequency, and can lie far from the usual one, which rests on the sound waves.", "Wavevectors q are in the reciprocal axes of the conventional cell.", "The values leave out spin–orbit coupling."], "caution": "The crystal's structure or ground state is in some doubt; see the notes after the results.", "values": {"has_imaginary_modes": false, "highest_frequency_cm-1": 786, "optical_frequencies_at_gamma_cm-1": [107, 113, 113, 169, 201, 201, 247, 247, 273, 277, 280, 292, 310, 310, 336, 336, 367, 482, 504, 504, 524, 524, 539, 570, 594, 594, 601, 625, 625, 653, 714, 754, 772], "highest_longitudinal_frequency_at_gamma_cm-1": 779, "frequencies_at_zone_boundary_cm-1": {"q = (0, 0, 1)": [89, 89, 129, 129, 136, 136, 186, 186, 247, 247, 268, 268, 285, 285, 289, 289, 309, 309, 379, 379, 487, 487, 522, 522, 526, 526, 596, 596, 613, 613, 625, 625, 688, 688, 766, 766], "q = (1/2, 0, 1/2)": [96, 104, 110, 134, 169, 173, 193, 206, 216, 220, 236, 273, 274, 279, 311, 317, 332, 348, 348, 370, 465, 500, 511, 540, 551, 564, 589, 604, 607, 616, 635, 642, 681, 711, 752, 769], "q = (1/2, 1/2, 0)": [102, 102, 120, 120, 161, 161, 168, 168, 227, 227, 258, 258, 267, 267, 319, 319, 344, 344, 364, 364, 482, 482, 522, 522, 556, 556, 596, 596, 605, 605, 636, 636, 698, 698, 755, 755]}, "dispersion_cm-1": {"(ζ, 0, 0)": {"ζ = 0": [0, 0, 0, 107, 113, 144, 169, 201, 226, 247, 273, 277, 280, 282, 292, 310, 316, 336, 367, 367, 482, 504, 511, 524, 534, 539, 570, 594, 601, 614, 625, 653, 714, 729, 754, 772], "ζ = 1/2*": [64, 89, 118, 125, 144, 158, 172, 191, 202, 234, 252, 268, 280, 294, 297, 310, 330, 336, 377, 379, 479, 498, 505, 521, 544, 553, 589, 593, 602, 619, 622, 644, 677, 714, 758, 769], "ζ = 1": [89, 89, 129, 129, 136, 136, 186, 186, 247, 247, 268, 268, 285, 285, 289, 289, 309, 309, 379, 379, 487, 487, 522, 522, 526, 526, 596, 596, 613, 613, 625, 625, 688, 688, 766, 766]}, "(ζ, ζ, 0)": {"ζ = 0": [0, 0, 0, 107, 113, 144, 169, 201, 226, 247, 273, 277, 280, 282, 292, 310, 316, 336, 367, 367, 482, 504, 511, 524, 534, 539, 570, 594, 601, 614, 625, 653, 714, 729, 754, 772], "ζ = 1/4*": [68, 89, 102, 125, 140, 155, 157, 169, 198, 246, 260, 281, 281, 293, 302, 318, 327, 336, 366, 368, 476, 502, 519, 524, 538, 547, 579, 583, 609, 613, 637, 646, 694, 726, 746, 768], "ζ = 1/2": [102, 102, 120, 120, 161, 161, 168, 168, 227, 227, 258, 258, 267, 267, 319, 319, 344, 344, 364, 364, 482, 482, 522, 522, 556, 556, 596, 596, 605, 605, 636, 636, 698, 698, 755, 755]}, "(0, 0, ζ)": {"ζ = 0": [0, 0, 0, 107, 113, 113, 169, 201, 201, 247, 247, 273, 280, 292, 310, 310, 330, 336, 336, 367, 504, 504, 524, 524, 539, 555, 594, 594, 601, 625, 625, 652, 673, 714, 772, 779], "ζ = 1/2*": [97, 97, 114, 114, 167, 191, 196, 203, 203, 254, 254, 263, 264, 291, 292, 298, 298, 362, 365, 365, 481, 481, 515, 515, 559, 574, 578, 602, 602, 631, 637, 637, 674, 690, 767, 786], "ζ = 1": [89, 89, 129, 129, 136, 136, 186, 186, 247, 247, 268, 268, 285, 285, 289, 289, 309, 309, 379, 379, 487, 487, 522, 522, 526, 526, 596, 596, 613, 613, 625, 625, 688, 688, 766, 766]}}, "density_of_states": {"bin_width_cm-1": 40, "percent_of_modes": [0, 1, 6, 7, 9, 4, 9, 8, 7, 5, 0, 1, 8, 7, 6, 10, 3, 4, 2, 3]}, "mean_frequency_cm-1": 400, "mean_frequency_by_element_cm-1": {"Pt": 198, "Ti": 273, "O": 482}, "debye_temperature_of_the_mean_frequency_K": 766, "widest_gap_cm-1": 85, "branch_groups": [{"branches": 20, "range_cm-1": [0, 380], "kinetic_energy_percent": {"O": 45, "Pt": 28, "Ti": 27}}, {"branches": 12, "range_cm-1": [465, 653], "kinetic_energy_percent": {"O": 93}}, {"branches": 2, "range_cm-1": [669, 734], "kinetic_energy_percent": {"O": 95}}, {"branches": 2, "range_cm-1": [742, 786], "kinetic_energy_percent": {"O": 96}}], "zero_point_energy_meV_per_atom": 74.3, "vibrational_free_energy_meV_per_atom": {"50 K": 74, "100 K": 73, "200 K": 66, "298 K": 52, "600 K": -25, "1000 K": -181}, "vibrational_entropy_J_per_K_mol_atoms": {"50 K": 0.8, "100 K": 3.5, "200 K": 10.4, "298 K": 16.8, "600 K": 31.3, "1000 K": 43.3}, "isochoric_heat_capacity_J_per_K_mol_atoms": {"50 K": 2.0, "100 K": 6.5, "200 K": 13.7, "298 K": 18.0, "600 K": 22.8, "1000 K": 24.1}, "isochoric_specific_heat_at_298_K_J_per_g_K": 0.353, "mean_on_site_force_constant_N_per_m": {"Pt": 647, "Ti": 261, "O": 250}, "rms_displacement_along_one_axis_at_298_K_Å": {"Pt": 0.047, "Ti": 0.07, "O": 0.072}, "rms_displacement_along_one_axis_at_0_K_Å": {"Pt": 0.024, "Ti": 0.041, "O": 0.052}, "rms_displacement_by_axis_at_298_K_Å": {"Pt": {"c": 0.044, "perpendicular to c": 0.048}, "Ti": {"c": 0.064, "perpendicular to c": 0.073}, "O": {"c": 0.061, "perpendicular to c": 0.077}}}, "structure": {"cell": {"a": 6.497, "c": 6.086}, "sites": [["Pt", "4a", 0, 0, 0], ["Ti", "4a", 0, 0, 0.4932], ["O", "8b", 0, 0.3052, 0.5048], ["O", "8b", 0, 0.3063, 0.9893]], "relaxed_in": "r²SCAN", "starting_structure": "a calculated one from the Alexandria database"}, "ground_state": {"method": "r²SCAN", "program": "dft", "energy_above_hull_meV_per_atom": 18, "magnetic_order": "none"}, "notes_on_the_results": {"notes": ["For the interpolation, each force constant, apart from the dipoles' part, which is summed by Ewald's method, is shared among its pair's periodic images, with weights that fall as the seventh power of their distance, and the shares are then adjusted to meet Born and Huang's conditions of rotational invariance and zero stress. That leaves the modes at the superlattice's own wavevectors as they were calculated.", "The zone's boundary is listed only where a wave doubles the cell. The softest mode there has 49% of its kinetic energy on Ti and 42% on Pt, and moves the atoms mostly perpendicular to c. Ti moves furthest.", "The dispersion's lines are in the reciprocal axes of the conventional cell, and run from Γ up to the wave that doubles the primitive cell. A point with * is interpolated, which is least sure for the lowest branches, and can make a real mode imaginary, or an imaginary one real. At ζ = 0 the longitudinal modes have their shift for that direction.", "The remaining notes are on the crystal's structure and ground state.", "In our tests on compounds of Rh, Ir, Pd, Pt or Au with oxygen or a halogen, so narrow a gap in r²SCAN was typically 45 to 65% narrower than HSE06's, which may itself be too wide."]}, "run_times": {"this_property": ["r²SCAN single point (12 atoms, 6×6×6 k-mesh): 14 s on 4 vCPUs (AMD EPYC).", "r²SCAN single point, 49 runs: from 10 s (12 atoms, 6×6×6 k-mesh) to 28 s (24 atoms, 108 k-points) on 16 vCPUs (AMD EPYC), summing to 15 min.", "r²SCAN DFPT permittivity and Born charges with their ground state (12 atoms, 192 k-points, further k-points of its own for the field's response): 17 s on 16 vCPUs (AMD EPYC).", "phonopy, phonon spectrum and thermal properties from given force constants (12 atoms): 4 s on 4 vCPUs (AMD EPYC).", "phonopy, phonon spectrum and thermal properties from given force constants (12 atoms): 37 s on 1 vCPU (Intel Xeon).", "phonopy, phonon density of states from given force constants (12 atoms): 16 s on 1 vCPU (Intel Xeon).", "phonopy, phonon dispersion from given force constants (12 atoms): 1 s on 1 vCPU (Intel Xeon).", "Together these used 4.1 vCPU-hours."]}}